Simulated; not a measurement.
{"formula": "SmFeO3", "space_group": "Pnma", "property": "relaxed structure and ground state", "method": {"name": "r²SCAN0", "program": "our DFT code", "in_general": "The crystal is relaxed with density functional theory in our DFT code, a plane-wave PAW code, using r²SCAN0, a hybrid of r²SCAN with a quarter of exact exchange, with spin. DFT starts from a learned potential's guess (PET-MAD or PET-OMat) where that lies near the starting structure, and from the starting structure too where the guess goes far. A few collinear magnetic orders are tried wherever a moment survives, and the relaxation keeps the starting symmetry unless such an order lowers it. All this is at 0 K, for perfectly ordered crystals, without zero-point energy, spin–orbit coupling, a Hubbard U or long-range dispersion forces. Here r²SCAN relaxes each crystal first and searches its magnetic orders. r²SCAN0 then relaxes it again on a coarser k-mesh, and its energy is corrected to the usual mesh by the change that r²SCAN shows between the two. In HSE06, where we tested it, that leaves an error of about 2 meV per atom in an insulator, and up to 20 in a metal. Where both functionals give a crystal no moments and a gap of over 0.15 eV, and r²SCAN shows that the coarser mesh displaces its structure, that is corrected in the same way.", "caveats": ["Sm's empty 4f level may really lie below the conduction band, and narrow the gap.", "Holding 4f in the core can leave false steps in formation energy against La and Lu, which keep it in the valence. We haven't measured them in r²SCAN0. A frozen 4f shell overstates the lanthanides' contraction. In our r²SCAN tests against measured cells, insulators' volumes were typically 2% too large with Pr or Nd and 1 to 2% too small with Dy to Tm, against 0.5% too large with Y, La or Lu.", "Our PAW files hold the 4f electrons of Sm in the core, as those of a trivalent ion, so its 4f moments and levels are left out unless a method treats that shell by name."]}, "notes": ["Sm is calculated as trivalent, with its 4f electrons held in the core, so their moment and levels are left out. Its PAW file is pslibrary's, regenerated by Quantum ESPRESSO 7.5's atomic code with an added f projector that was set by agreement with VASP."], "values": {"volume_Å3_per_atom": 11.48, "density_g_per_cm3": 7.36, "band_gap_eV": 5.1, "least_direct_gap_eV": 5.1, "magnetic_order_without_4f_moments": "antiferromagnetic", "net_spin_moment_without_4f_moments_μB_per_formula_unit": 0.0, "largest_atomic_spin_moment_without_4f_moments_μB": 4.06}, "structure": {"cell": {"a": 5.583, "b": 7.67, "c": 5.361}, "sites": [["Sm", "4c", 0.0593, 0.25, 0.5149], ["Fe", "4a", 0, 0, 0], ["O", "4c", 0.4708, 0.25, 0.4048], ["O", "8d", 0.2021, 0.5501, 0.299]], "relaxed_in": "r²SCAN0", "starting_structure": "a measured one from the Crystallography Open Database", "before_relaxation": {"space_group": "Pnma", "cell": {"a": 5.592, "b": 7.706, "c": 5.398}, "sites": [["Sm", "4c", 0.0555, 0.25, 0.5147], ["Fe", "4a", 0, 0, 0], ["O", "4c", 0.474, 0.25, 0.408], ["O", "8d", 0.199, 0.545, 0.303]]}}, "measured": ["Measured at an unlisted temperature: a = 5.592 Å, b = 7.706 Å and c = 5.398 Å (Sangaletti et al., Journal of the European Ceramic Society 21, 719, 2001; COD 1526441). The relaxed volume is 1.3% smaller. In the measured cell, the relaxed fractional coordinates put every atom within 0.05 Å of its measured place."], "notes_on_the_results": {"notes": ["Relaxed SmFeO₃: space group Pnma, 20 atoms in the primitive cell, 11.48 Å³ per atom, 7.36 g/cm³", "Neighbours: Sm has 8 O at 2.30 to 2.70 Å [1 more O at 3.15 Å]. Fe has 6 O (2 at 1.99, 2 at 2.00 and 2 at 2.02 Å) [FeO₆ octahedron]. O1 has 2 Fe at 1.99 Å (149° apart) and 2 Sm at 2.30 and 2.37 Å. O2 has 2 Fe at 2.00 and 2.02 Å (149° apart) and 3 Sm (1 at 2.34, 1 at 2.54 and 1 at 2.70 Å). The shortest Sm–Fe distance is 3.12 Å, Sm–Sm 3.76 Å and Fe–Fe 3.83 Å.", "Formation energy: −3.025 eV per atom, from rhombohedral Sm (space group R-3m), ferromagnetic bcc Fe (space group Im-3m) and O₂ molecules.", "Holding 4f in the core can leave false steps in formation energy against La and Lu, which keep it in the valence. We haven't measured them in r²SCAN0. A frozen 4f shell overstates the lanthanides' contraction. In our r²SCAN tests against measured cells, insulators' volumes were typically 2% too large with Pr or Nd and 1 to 2% too small with Dy to Tm, against 0.5% too large with Y, La or Lu. Sm's empty 4f level may really lie below the conduction band, and narrow the gap.", "Magnetism: antiferromagnetic, with no net moment. Spins are opposed in all of the Fe–Fe pairs at 3.83 Å and in all at 3.87 Å. The spins form alternating (110) layers, 2.3 Å apart. The pairs that O bridges at over 140° are Fe–O–Fe at 3.83 Å (149°) and 3.87 Å (149°), all opposed. The moments within atomic spheres, whose radii are about 0.4 of each atom's shortest bond and so grow with it, are Fe ±4.06 μB. Sm's 4f moment is left out, since its 4f electrons are held in the core. r²SCAN searched the magnetic orders from 18 collinear starts, and its best with opposed spins was then relaxed in r²SCAN0, as were parallel spins. In r²SCAN0 it lies 169 meV per Fe below them. In r²SCAN itself, the best order with opposed spins lies 290 meV per Fe below parallel spins.", "r²SCAN had relaxed the crystal to 11.61 Å³ per atom.", "Band gap (r²SCAN0): 5.10 eV, direct, at the zone-boundary point k = (0, 0.5, 0.5). On this structure r²SCAN's gap is 1.66 eV, and direct. Here k is in the reciprocal axes of the conventional cell."]}, "run_times": {"this_calculation": ["Our DFT code, r²SCAN single point, 23 runs: from 10 s (20 atoms, 72 k-points, light settings) to 4.1 min (40 atoms, 36 k-points, spin-polarised, light settings) on 4 vCPUs, summing to 23 min.", "Our DFT code, r²SCAN single point, 6 runs (spin-polarised): from 7 s (20 atoms, 72 k-points, light settings) to 26 s (40 atoms, 32 k-points, light settings) on 16 vCPUs, summing to 88 s.", "Our DFT code, r²SCAN relaxation (20 atoms, 90 k-points, spin-polarised, 5 steps): 4 s on one H100 GPU.", "Our DFT code, r²SCAN relaxation (20 atoms, 36 k-points, spin-polarised, 6 steps): 35 s on 4 vCPUs (Intel Xeon Platinum 8259CL).", "Our DFT code, r²SCAN0 single point, 4 runs (20 atoms, 24 k-points, spin-polarised): 1.7 to 3.7 min each on 16 vCPUs (AMD EPYC), summing to 11 min.", "Our DFT code, PBEsol+U single point, 2 runs (20 atoms, 18 k-points, spin-polarised): 11 s each on 4 vCPUs (AMD EPYC).", "Our DFT code, r²SCAN0 relaxation, 2 runs (20 atoms, 24 k-points, spin-polarised): 10 min (7 steps) and 11 min (6 steps) on 16 vCPUs (AMD EPYC).", "Our DFT code, r²SCAN single point with band energies, 2 runs (20 atoms, 180 k-points, spin-polarised): 13 s (bands at 20 k-points) and 16 s (bands at 101 k-points) on 16 vCPUs (AMD EPYC).", "Our DFT code, r²SCAN0 single point with band energies (20 atoms, 32 k-points, bands at 1 k-point, spin-polarised): 3.7 min on 16 vCPUs (Intel Xeon).", "Together these used 12 vCPU-hours and 4 s of an H100."]}}